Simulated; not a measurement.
{"material": "amorphous SiO₂/largely crystalline HfO₂ with an oxide layer of Tl", "family": "dipole layers between amorphous silica and largely crystalline hafnia", "design": {"dopant": "Tl", "codopant": null, "share": 50}, "added_cations_1e14_per_cm2": {"Tl": 7.26}, "method": "Learned potentials made this structure. NEP89 quenched the two films, and PET-MAD relaxed them, and then, with every mass set to 25 u, melted the middle of the stack at 5000 K, held it at 3200 K for 4.5 ps, cooled it to 1400 K in 9 ps and then to 100 K, and relaxed it. r²SCAN at 500 eV (PAW, Γ point, dipole correction) then relaxed it for up to 12 steps, towards 0.12 eV/Å. Atoms tagged 0 stayed where the potentials put them, and those tagged 2 moved as one body. The undoped stacks' and crystalline oxides' values were calculated beforehand in the DFT code, with the same PAW files. A threshold shift is the vacuum step of a blank, which is the same stack with a layer of HfO₂, less this stack's.", "check_against_measurements": "This method missed its check: for six elements, differences between mean shifts were 0.32 V off, where 0.25 was allowed and predicting no change gives 0.44. That supports a large change's direction, and not its size. The other quantities are unchecked. No measured shift was compared for Tl.", "limits": "There is no silicon channel, gate metal or fixed charge, and the layer was put at the interface by hand. The potentials have no explicit long-range electrostatics. PET-MAD's energies favour large dipoles more than r²SCAN's do, so it probably exaggerates differences between layers. The slab's free faces can set its gap. The melt's height is fixed by an assumed volume for each oxide, which the added thickness mostly repeats.", "note": "This is one small glass. Its step scatters from glass to glass by 0.6 to 1.2 V, depending on the layer, so only the mean of many is a prediction. A state's shares are as the DFT code divides it among the atoms, and another division would give other shares.", "zero_of_the_shifts": "The blank only adds HfO₂ to HfO₂, which should shift nothing, yet its vacuum step lies 0.26 ± 0.05 V from that of the stack with no layer, for an unknown cause. So the zero of these shifts is unsure by about that much, and those from the blank were mostly more negative than the measured ones.", "threshold_shift_of_all_cells_V": {"mean": -1.111, "standard_error": 0.082, "cells": 122, "mean_from_the_stack_with_no_layer": -0.859}, "r2SCAN": {"vacuum_step_hafnia_less_silica_eV": -0.999, "slab_gap_eV": 3.524, "highest_filled_state_shares": {"O": 0.79, "Si": 0.01, "Hf": 0.04, "Tl": 0.17}, "lowest_empty_state_shares": {"O": 0.37, "Si": 0.0, "Hf": 0.35, "Tl": 0.27}, "threshold_shift_V": -0.291, "largest_force_left_eV_per_angstrom": 0.086, "dopants": {"Tl": {"effective_coordination_number": 3.72, "oxygen_bond_angstrom": 2.642, "share_of_its_oxygens_on_Si": 0.36, "share_of_its_oxygens_on_Hf": 0.79}}, "Si_O_Si_bridges": 44, "oxygens_on_one_Si": 8, "O_O_bonds": 0}, "structure_from_the_learned_potentials": {"cell_angstrom": [10.5, 10.5, 29.0], "elements": "O O O Si O Si Si Si Si O O O Si O O Si O O Si O Si O O Si O Si O Si O Si O O O O O Si O O Si O Si O O O O O O Si O O O O O O O Si O Si Si Si Si O Si O O O O O Si O O O O Hf O Hf Hf O O O O O O O O O Hf Hf O O O Hf O Hf O O O O Hf O Hf O O O Hf O Hf Hf O O O O Hf Hf Hf O Hf Hf O Hf O O O Hf Hf Hf O O O Hf O Hf O O O O O O O O Hf O O O Tl Tl Tl O Tl Tl Tl Tl O O Tl O", "tags": "101001111001011111000011000010001111110101010010000100011110101101010100221221221222211121211122222122112111212212211112111122121221112121111222111111111111", "positions_angstrom": [[2.707, 5.065, 10.34], [8.64, 5.703, 7.61], [2.003, 9.732, 9.181], [5.654, 4.928, 6.8], [6.681, 10.021, 8.91], [5.953, 0.94, 9.204], [0.408, 2.472, 10.634], [2.84, 6.279, 11.477], [1.528, 4.77, 9.282], [6.353, 4.644, 8.247], [8.553, 8.902, 7.492], [0.584, 2.57, 12.207], [1.719, 0.686, 8.591], [8.242, 0.525, 11.993], [7.482, 5.961, 11.809], [9.333, 9.854, 11.538], [4.643, 0.77, 10.171], [0.244, 10.272, 12.134], [2.967, 1.622, 6.022], [2.766, 3.223, 5.711], [8.082, 9.222, 8.989], [2.188, 3.916, 8.08], [7.577, 7.897, 9.91], [1.601, 10.005, 13.036], [8.873, 7.211, 5.463], [7.969, 4.474, 8.457], [9.904, 9.843, 5.451], [2.728, 4.519, 6.664], [9.454, 1.92, 10.248], [0.227, 0.651, 5.992], [0.451, 7.987, 6.832], [4.494, 1.259, 5.528], [8.041, 3.264, 12.079], [9.274, 9.83, 9.892], [8.386, 4.569, 9.964], [2.793, 8.368, 9.463], [1.543, 1.634, 9.868], [6.482, 8.054, 12.547], [8.563, 2.838, 6.069], [2.774, 10.151, 11.898], [8.208, 5.837, 6.039], [6.897, 1.911, 10.1], [2.876, 1.287, 7.616], [7.129, 10.008, 14.366], [8.455, 3.114, 7.683], [5.592, 3.574, 5.935], [4.406, 6.396, 11.737], [9.53, 8.482, 6.278], [0.432, 0.506, 7.607], [6.58, 5.996, 5.992], [1.726, 0.815, 5.33], [2.112, 7.514, 10.668], [4.114, 5.325, 6.926], [0.811, 6.047, 8.619], [7.326, 1.817, 5.654], [7.61, 7.561, 11.517], [5.187, 10.142, 12.518], [4.226, 10.046, 11.204], [5.989, 9.184, 13.592], [1.43, 6.865, 7.367], [8.123, 1.915, 11.146], [1.761, 5.754, 6.216], [8.574, 4.768, 11.577], [0.395, 3.938, 9.992], [8.563, 4.352, 5.383], [2.123, 5.834, 12.83], [5.712, 1.647, 7.767], [4.231, 8.801, 10.128], [5.797, 2.002, 6.196], [8.93, 8.374, 12.053], [2.737, 7.598, 7.997], [9.898, 2.016, 5.688], [8.139, 3.139, 21.857], [9.613, 10.138, 23.241], [4.537, 9.984, 18.081], [9.615, 3.138, 23.242], [1.776, 8.388, 22.138], [6.879, 8.549, 20.064], [0.409, 4.886, 23.609], [2.889, 6.638, 21.854], [9.62, 3.869, 14.536], [5.61, 6.64, 21.66], [8.468, 1.389, 23.67], [3.217, 4.888, 23.668], [8.137, 6.641, 21.858], [2.867, 7.228, 17.129], [4.447, 8.457, 16.707], [2.497, 6.78, 19.075], [0.408, 8.388, 23.612], [2.405, 5.017, 19.914], [5.609, 10.138, 21.66], [3.917, 9.721, 19.895], [9.545, 1.177, 15.347], [9.635, 6.686, 19.712], [0.362, 3.137, 21.654], [5.657, 1.387, 23.617], [2.891, 3.138, 21.853], [8.468, 8.39, 23.67], [4.363, 3.137, 23.244], [0.885, 9.712, 17.451], [7.026, 1.389, 22.145], [3.216, 1.389, 23.667], [5.198, 8.388, 14.771], [2.374, 0.724, 19.763], [7.028, 4.889, 22.144], [8.22, 3.41, 17.593], [6.245, 6.762, 19.287], [0.61, 10.175, 19.312], [0.36, 10.137, 21.655], [8.095, 6.734, 18.522], [0.36, 6.638, 21.655], [8.469, 4.89, 23.669], [8.025, 10.21, 19.389], [7.024, 8.389, 22.147], [1.778, 4.886, 22.138], [9.552, 4.675, 19.83], [0.583, 5.205, 13.939], [1.22, 8.29, 15.897], [9.905, 5.297, 12.235], [4.36, 10.137, 23.245], [9.579, 8.831, 19.703], [9.665, 8.558, 15.699], [1.666, 3.561, 14.593], [0.232, 2.243, 14.15], [1.777, 1.388, 22.138], [9.613, 6.638, 23.241], [2.012, 8.601, 20.019], [5.657, 4.887, 23.614], [2.959, 9.419, 15.844], [4.36, 6.636, 23.244], [5.612, 3.137, 21.66], [8.52, 10.086, 15.767], [7.606, 10.102, 17.496], [5.632, 6.924, 17.439], [3.215, 8.388, 23.666], [4.296, 7.751, 19.59], [0.408, 1.389, 23.609], [7.128, 1.452, 20.028], [6.78, 4.813, 19.967], [9.628, 1.009, 19.272], [8.151, 3.314, 19.459], [2.888, 10.138, 21.854], [8.137, 10.139, 21.857], [5.656, 8.388, 23.619], [0.443, 4.065, 17.589], [7.414, 3.046, 15.414], [4.143, 3.215, 19.461], [1.415, 8.67, 13.88], [4.945, 5.921, 13.998], [2.612, 1.038, 16.73], [5.194, 4.279, 10.761], [8.24, 6.408, 16.089], [0.679, 6.365, 15.475], [0.59, 6.737, 18.462], [3.493, 2.524, 13.364], [1.752, 0.807, 14.012]]}, "structure_after_r2SCAN": {"cell_angstrom": [10.5, 10.5, 29.0], "elements": "O O O Si O Si Si Si Si O O O Si O O Si O O Si O Si O O Si O Si O Si O Si O O O O O Si O O Si O Si O O O O O O Si O O O O O O O Si O Si Si Si Si O Si O O O O O Si O O O O Hf O Hf Hf O O O O O O O O O Hf Hf O O O Hf O Hf O O O O Hf O Hf O O O Hf O Hf Hf O O O O Hf Hf Hf O Hf Hf O Hf O O O Hf Hf Hf O O O Hf O Hf O O O O O O O O Hf O O O Tl Tl Tl O Tl Tl Tl Tl O O Tl O", "tags": "101001111001011111000011000010001111110101010010000100011110101101010100221221221222211121211122222122112111212212211112111122121221112121111222111111111111", "positions_angstrom": [[2.583, 5.005, 10.419], [8.64, 5.703, 7.61], [2.011, 9.735, 9.174], [5.654, 4.928, 6.8], [6.681, 10.021, 8.91], [5.933, 0.932, 9.195], [0.342, 2.465, 10.557], [2.821, 6.286, 11.459], [1.483, 4.749, 9.271], [6.353, 4.644, 8.247], [8.553, 8.902, 7.492], [0.523, 2.624, 12.124], [1.719, 0.686, 8.591], [8.221, 0.524, 11.964], [7.489, 5.978, 11.856], [9.315, 9.86, 11.514], [4.572, 0.776, 10.085], [0.232, 10.314, 12.052], [2.967, 1.622, 6.022], [2.766, 3.223, 5.711], [8.082, 9.222, 8.989], [2.188, 3.916, 8.08], [7.579, 7.893, 9.904], [1.556, 10.078, 13.001], [8.873, 7.211, 5.463], [7.969, 4.474, 8.457], [9.904, 9.843, 5.451], [2.728, 4.519, 6.664], [9.396, 1.89, 10.187], [0.227, 0.651, 5.992], [0.451, 7.987, 6.832], [4.494, 1.259, 5.528], [8.068, 3.274, 12.057], [9.282, 9.82, 9.874], [8.333, 4.589, 9.97], [2.794, 8.369, 9.455], [1.526, 1.635, 9.861], [6.44, 8.082, 12.501], [8.563, 2.838, 6.069], [2.764, 10.164, 11.893], [8.208, 5.837, 6.039], [6.841, 1.905, 10.125], [2.876, 1.287, 7.616], [7.107, 10.052, 14.272], [8.455, 3.114, 7.683], [5.592, 3.574, 5.935], [4.401, 6.37, 11.639], [9.53, 8.482, 6.278], [0.432, 0.506, 7.607], [6.58, 5.996, 5.992], [1.726, 0.815, 5.33], [2.099, 7.511, 10.641], [4.114, 5.325, 6.926], [0.811, 6.047, 8.619], [7.326, 1.817, 5.654], [7.599, 7.571, 11.514], [5.212, 10.229, 12.41], [4.192, 10.078, 11.155], [5.954, 9.257, 13.5], [1.43, 6.865, 7.367], [8.098, 1.917, 11.13], [1.761, 5.754, 6.216], [8.581, 4.796, 11.568], [0.291, 3.896, 9.847], [8.563, 4.352, 5.383], [2.158, 5.965, 12.873], [5.712, 1.647, 7.767], [4.227, 8.799, 10.122], [5.797, 2.002, 6.196], [8.915, 8.389, 12.057], [2.737, 7.598, 7.997], [9.898, 2.016, 5.688], [8.03, 3.507, 21.64], [9.504, 10.506, 23.024], [4.44, 10.334, 17.888], [9.506, 3.506, 23.024], [1.666, 8.756, 21.921], [6.774, 8.91, 19.854], [0.3, 5.254, 23.392], [2.78, 7.006, 21.637], [9.562, 4.022, 14.423], [5.5, 7.008, 21.443], [8.358, 1.758, 23.453], [3.107, 5.256, 23.451], [8.028, 7.01, 21.641], [2.814, 7.43, 16.996], [4.36, 8.715, 16.586], [2.411, 7.124, 18.936], [0.299, 8.757, 23.395], [2.248, 5.357, 19.733], [5.499, 10.507, 21.443], [3.816, 10.085, 19.692], [9.442, 1.335, 15.214], [9.558, 7.066, 19.497], [0.253, 3.506, 21.436], [5.548, 1.756, 23.4], [2.782, 3.507, 21.636], [8.359, 8.759, 23.453], [4.253, 3.505, 23.027], [0.78, 10.042, 17.28], [6.917, 1.758, 21.928], [3.106, 1.757, 23.45], [5.084, 8.535, 14.661], [2.265, 1.116, 19.571], [6.918, 5.257, 21.927], [8.15, 3.779, 17.391], [6.174, 7.082, 19.093], [0.497, 10.572, 19.116], [0.25, 10.505, 21.438], [8.014, 7.118, 18.32], [0.251, 7.007, 21.438], [8.36, 5.259, 23.452], [7.914, 10.568, 19.221], [6.915, 8.758, 21.93], [1.669, 5.255, 21.921], [9.473, 5.065, 19.604], [0.545, 5.358, 13.893], [1.12, 8.442, 15.886], [9.954, 5.353, 12.11], [4.25, 10.506, 23.028], [9.483, 9.214, 19.514], [9.571, 8.684, 15.696], [1.608, 3.705, 14.511], [0.167, 2.388, 14.072], [1.668, 1.757, 21.92], [9.504, 7.007, 23.024], [1.925, 8.982, 19.81], [5.548, 5.256, 23.397], [2.85, 9.608, 15.746], [4.251, 7.005, 23.027], [5.503, 3.506, 21.442], [8.465, 10.232, 15.672], [7.475, 10.396, 17.342], [5.538, 7.144, 17.264], [3.106, 8.756, 23.449], [4.214, 8.116, 19.36], [0.299, 1.757, 23.392], [7.018, 1.819, 19.821], [6.717, 5.158, 19.763], [9.511, 1.405, 19.064], [8.124, 3.641, 19.254], [2.778, 10.507, 21.637], [8.028, 10.508, 21.64], [5.547, 8.756, 23.402], [0.453, 4.422, 17.406], [7.343, 3.172, 15.291], [4.018, 3.555, 19.236], [1.309, 8.761, 13.862], [4.883, 6.014, 13.978], [2.594, 1.306, 16.539], [5.158, 4.274, 10.681], [8.086, 6.561, 15.922], [0.588, 6.489, 15.45], [0.518, 7.167, 18.243], [3.364, 2.67, 13.163], [1.673, 0.918, 13.924]]}, "run_times": ["melt and quench of 2 cells with the learned potential PET-MAD, 64 runs (156 atoms): 1,839 to 5,260 s each on 4 vCPUs (AMD EPYC, Intel Xeon).", "r²SCAN relaxation, 122 runs (156 atoms): 89 to 1,435 s each on 16 vCPUs (AMD EPYC, Intel Xeon).", "HSE06 single point, 4 runs (156 atoms): 441 to 870 s each on 16 vCPUs (AMD EPYC, Intel Xeon)."]}